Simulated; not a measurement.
{"formula": "InSb2S4F", "space_group": "C2/m", "property": "effective masses", "method": {"name": "r²SCAN+rVV10 without spin–orbit coupling or phonons, as the bare bands' conductivity masses, averaged over each edge's carriers at 300 K", "program": "The DFT code and BoltzTraP2 26.3.1", "known_error": "In our tests against HSE06 with spin–orbit coupling, r²SCAN's mean masses were 8% off for the electrons of 12 semiconductors and 13% off for the holes of nine, which were mostly too light."}, "notes": ["A carrier's mass is the harmonic mean over directions.", "The distance to the next band is the least at one k-point, among the states within 0.1 eV of the edge.", "Spin–orbit coupling on its heavy atoms can change the masses markedly.", "Coordinates of k are in the reciprocal axes of the conventional cell.", "The remaining notes are on the crystal's structure and ground state.", "The gap in r²SCAN+rVV10 is typically 20 to 30% too narrow, by our tests."], "values": {"electron_mass_mₑ": 0.4, "electron_masses_by_direction_mₑ": {"at 4° from c": 0.3, "along b": 0.36, "at 4° from the normal to the bc plane": 0.75}, "electron_mass_within_layers_mₑ": 0.49, "electron_density_of_states_mass_mₑ": 0.6, "effective_density_of_conduction_states_at_300_K_per_cm3": 1.2e+19, "conduction_bottom_at": "near k = (0.67, 0, −0.5)", "distance_to_the_next_conduction_band_eV": 0.29, "hole_mass_mₑ": 1.5, "hole_masses_by_direction_mₑ": {"at 6° from the normal to the bc plane": 0.93, "along b": 1.5, "at 6° from c": 3.1}, "hole_mass_within_layers_mₑ": 1.2, "hole_density_of_states_mass_mₑ": 2.4, "effective_density_of_valence_states_at_300_K_per_cm3": 9.3e+19, "valence_top_at": "near k = (1, 0.07, −0.5)", "distance_to_the_next_valence_band_eV": 0.1}, "structure": {"cell": {"a": 19.84, "b": 3.77, "c": 10.92, "beta": 116.94}, "sites": [["In", "4i", 0.164, 0, 0.4598], ["Sb", "4i", 0.1982, 0, 0.0963], ["Sb", "4i", 0.4464, 0, 0.2446], ["S", "4i", 0.0355, 0, 0.2483], ["S", "4i", 0.1844, 0, 0.855], ["S", "4i", 0.2921, 0, 0.6605], ["S", "4i", 0.4075, 0, 0.9952], ["F", "4i", 0.3712, 0, 0.4718]], "relaxed_in": "r²SCAN+rVV10", "starting_structure": "a calculated one from the Open Quantum Materials Database"}, "ground_state": {"method": "r²SCAN+rVV10", "program": "dft", "energy_above_hull_meV_per_atom": 52, "magnetic_order": "none"}, "run_times": {"this_property": ["r²SCAN+rVV10 single point with band energies, 6 runs (16 atoms, 36 k-points): from 11 s (bands at 56 k-points) to 23 s (bands at 274 k-points) on 16 vCPUs (AMD EPYC), summing to 1.9 min.", "r²SCAN+rVV10 single point with band energies (16 atoms, 36 k-points, bands at 1 k-point): 13 s on 4 vCPUs (AMD EPYC).", "BoltzTraP2, band interpolation and Boltzmann transport (16 atoms, 5 bands, 675 irreducible k-points): 26 s on 4 vCPUs (Intel Xeon).", "Together these used 32 vCPU-minutes."]}}